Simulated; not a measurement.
{"material": "amorphous Ge₂₂Si₁₄Se₅₂Te₁₂", "family": "infrared chalcogenide glasses", "design": {"base": "Se", "second": "Si", "second_percent": 14, "third": "Te", "third_percent": 12, "fourth": "Ge", "fourth_percent": 22}, "nominal_atomic_percent": {"Ge": 22.0, "Se": 52.0, "Si": 14.0, "Te": 12.0}, "method": "One cell of this glass, which learned potentials quenched from the melt and DFT then relaxed. One cell's values scatter about the glass's. The melts were cooled under a load, which was chosen to bring six trial glasses near their measured densities. So fast a quench leaves more disorder than a real glass has, and the composition may really crystallise or unmix. VASP then calculated the cells in r²SCAN+rVV10 at one k-point, without spin. A cell counts as relaxed if no force is over 0.15 eV/Å. A learned potential proposes how the ions follow a strain or a field, and directions in which it slides are pinned. That can leave one cell's modulus a fifth too high. The moduli are Voigt's averages, an upper bound. Neighbours are counted within 0.4 Å of the sum of their covalent radii but not across four-membered rings, and their means are over the atoms. The mean bond length averages each kind of bond's median. The formation energy is from the elements' crystals and molecules, whose runs had their own cutoff and k-meshes, with no correction. The electrons' responses are plain r²SCAN's. The spectrum is of independent electrons on a finer mesh, with the empty bands raised by HSE06's shift. Tauc's line is fitted where α is 100,000 to 400,000 per cm. The index is at 1550 nm, from that spectrum alone. The index leaves out the defects' absorption, below the Tauc gap or under 0.25 eV in r²SCAN. A nearly gapless cell's index can be a fifth from the others'.", "check_against_measurements": {"summary": "Against measurements on chalcogenide films and glasses, this method's mean error, and its root-mean-square error in a change, were: density 3% low and 4% (32 cases, and 1 with no value); Young's modulus 14% low and 20% (32 cases); index 7% high and 11% (18 cases); dielectric constant κ 4% high and 24% (8 cases, and 2 with no value); Tauc gap 22% low and 29% (27 cases). Over amorphous materials of all sorts, they were 1% high and 2% for 50 bond lengths, and 1% high and 13% for 53 coordination numbers. Between like materials the Tauc gap did no better than predicting no change. There were too few cases to judge dielectric constant κ. No formation energy or thermal conductivity was compared.", "properties": {"density": {"bar": "met", "least_change_taken_as_resolved": "10%"}, "Young's modulus": {"bar": "missed, with an error in a change of 20%, against a bar of 13% and 44% for predicting no change", "least_change_taken_as_resolved": "22%"}, "refractive index": {"bar": "missed, with an error in a change of 11%, against a bar of 3.5% and 22% for predicting no change", "least_change_taken_as_resolved": "13%"}, "mean bond length": {"bar": "missed, with an error in a change of 2.7% among films, against a bar of 2% and 22% for predicting no change", "least_change_taken_as_resolved": "4%"}, "mean coordination number": {"bar": "missed, with an error in a change of 13% (15% among films), against a bar of 10% and 69% for predicting no change", "least_change_taken_as_resolved": "17%"}}, "failed": {"Tauc gap, between like materials": "an error in a change of 29%, against a bar of 9% and 24% for predicting no change"}}, "atoms_in_the_cell": {"Ge": 22, "Se": 52, "Si": 14, "Te": 12}, "density_g_per_cm3": 4.215, "youngs_modulus_gpa": 19.022, "mean_coordination": 2.68, "mean_bond_length_angstrom": 2.397, "formation_energy_ev_per_atom": -0.225, "static_dielectric_constant": 10.601, "refractive_index": 2.722, "tauc_gap_ev": 1.176, "bulk_modulus_gpa": 13.688, "shear_modulus_gpa": 7.498, "electronic_dielectric_constant": 6.978, "hse06_gap_between_levels_at_gamma_ev": 1.204, "failures": [], "structure_from_the_learned_potential": {"cubic_cell_side_angstrom": 14.338, "positions_angstrom": {"Ge": [[8.767, 13.468, 2.03], [8.54, 2.11, 5.702], [5.81, 12.281, 11.244], [7.628, 7.598, 3.987], [10.121, 9.572, 12.846], [4.077, 4.153, 8.24], [10.552, 5.215, 4.545], [4.924, 7.814, 1.635], [13.006, 2.879, 7.054], [12.007, 4.709, 13.337], [13.564, 11.514, 5.936], [0.753, 14.072, 10.197], [8.962, 11.841, 13.096], [11.611, 7.665, 10.86], [2.939, 8.36, 10.734], [10.66, 2.902, 8.008], [6.358, 7.902, 6.784], [13.931, 14.184, 3.089], [11.161, 9.975, 8.056], [13.919, 0.484, 7.043], [13.623, 8.482, 13.611], [14.188, 3.631, 2.517]], "Se": [[4.025, 9.938, 2.221], [5.842, 1.774, 11.109], [10.495, 1.396, 4.556], [3.799, 1.861, 7.711], [7.489, 13.306, 4.045], [12.336, 9.837, 11.76], [1.719, 9.234, 12.922], [9.478, 7.479, 11.929], [2.747, 10.664, 9.776], [6.435, 2.515, 4.667], [13.337, 6.459, 11.947], [11.093, 12.861, 13.53], [8.118, 8.01, 8.373], [7.305, 7.657, 1.644], [6.616, 5.955, 5.392], [13.818, 11.558, 1.127], [3.447, 4.681, 10.482], [12.496, 9.899, 4.535], [3.599, 3.402, 13.885], [6.424, 4.49, 8.584], [12.558, 1.883, 1.657], [14.188, 3.88, 8.862], [0.722, 8.408, 2.499], [1.683, 0.152, 1.649], [9.281, 4.374, 6.532], [12.294, 13.494, 5.916], [0.757, 1.384, 4.857], [3.436, 3.044, 3.394], [4.039, 13.89, 4.682], [2.355, 1.173, 11.158], [1.434, 13.509, 7.967], [4.912, 13.212, 9.202], [10.002, 7.538, 4.497], [4.639, 7.801, 8.389], [13.627, 2.936, 12.533], [6.263, 4.409, 1.572], [10.72, 3.792, 10.235], [1.109, 11.849, 4.433], [0.294, 12.489, 11.913], [10.809, 12.653, 2.89], [4.394, 7.118, 13.784], [6.37, 9.991, 10.867], [7.623, 11.849, 0.737], [9.913, 10.803, 9.919], [8.904, 1.307, 1.072], [2.96, 5.152, 6.399], [3.747, 6.529, 3.238], [5.418, 0.652, 1.417], [7.938, 13.365, 11.572], [6.879, 4.94, 12.309], [2.321, 9.006, 5.778], [9.706, 4.403, 2.49]], "Si": [[14.21, 10.41, 3.11], [10.457, 2.251, 2.462], [11.526, 11.564, 1.033], [2.197, 11.223, 11.858], [4.185, 0.979, 9.782], [7.863, 10.136, 9.164], [12.844, 2.9, 10.45], [5.631, 4.006, 10.672], [2.747, 8.527, 3.565], [2.576, 0.914, 3.543], [5.855, 0.489, 3.674], [5.258, 4.993, 13.947], [4.653, 2.8, 1.477], [2.744, 7.274, 7.274]], "Te": [[13.597, 10.849, 8.412], [13.099, 4.715, 5.007], [13.306, 5.684, 1.127], [8.967, 0.917, 7.965], [7.476, 11.93, 7.453], [11.517, 7.362, 8.302], [4.128, 12.269, 13.195], [9.662, 10.824, 6.065], [1.051, 7.3, 9.071], [6.398, 9.658, 4.909], [12.565, 0.423, 9.796], [10.735, 9.169, 1.01]]}}, "structure_relaxed_by_dft": {"cubic_cell_side_angstrom": 14.431, "positions_angstrom": {"Ge": [[9.002, 13.759, 2.016], [8.567, 2.267, 5.694], [5.858, 12.282, 11.374], [7.441, 7.799, 4.086], [10.151, 9.64, 13.002], [3.881, 3.975, 8.206], [10.413, 5.493, 4.694], [4.779, 7.859, 1.657], [13.043, 2.95, 6.871], [12.523, 4.535, 13.631], [13.566, 11.75, 5.929], [0.827, 13.902, 10.266], [9.05, 11.954, 13.201], [11.646, 7.637, 11.021], [2.927, 8.163, 10.998], [10.736, 3.096, 7.999], [6.262, 8.005, 6.903], [14.17, 14.353, 3.136], [11.211, 9.933, 8.069], [14.359, 0.562, 7.294], [13.662, 8.396, 13.812], [14.375, 3.997, 2.941]], "Se": [[3.787, 9.925, 2.326], [5.857, 1.727, 11.061], [10.585, 1.608, 4.61], [3.64, 1.649, 7.736], [7.706, 13.578, 4.012], [12.366, 9.82, 11.936], [1.684, 9.152, 13.168], [9.517, 7.516, 12.14], [2.849, 10.471, 10.02], [6.477, 2.627, 4.594], [13.429, 6.455, 12.102], [11.217, 12.919, 13.593], [8.106, 8.07, 8.41], [7.17, 7.861, 1.738], [6.434, 6.114, 5.448], [13.91, 11.539, 1.098], [3.299, 4.541, 10.453], [12.453, 10.136, 4.526], [3.708, 3.464, 13.855], [6.23, 4.383, 8.483], [12.81, 2.257, 1.862], [14.182, 3.925, 8.819], [0.499, 8.388, 2.563], [1.766, 0.093, 1.568], [9.134, 4.526, 6.564], [12.603, 13.869, 5.941], [0.986, 1.351, 4.825], [3.524, 3.07, 3.211], [4.219, 14.007, 4.494], [2.394, 0.955, 11.245], [1.527, 13.114, 8.137], [4.902, 13.127, 9.319], [9.816, 7.791, 4.59], [4.549, 7.77, 8.48], [13.986, 2.899, 12.432], [6.367, 4.545, 1.428], [10.818, 3.558, 10.395], [1.093, 11.873, 4.447], [0.339, 12.395, 12.044], [11.02, 12.915, 2.902], [4.512, 7.247, 13.802], [6.458, 10.012, 10.952], [7.783, 12.12, 0.797], [10.011, 10.778, 9.971], [9.223, 1.495, 1.042], [2.776, 5.097, 6.423], [3.582, 6.484, 3.179], [5.657, 0.768, 1.276], [7.98, 13.414, 11.65], [6.776, 5.078, 12.112], [2.011, 8.807, 5.851], [9.866, 4.673, 2.531]], "Si": [[14.233, 10.474, 3.144], [10.65, 2.518, 2.544], [11.625, 11.704, 1.07], [2.221, 11.108, 12.05], [4.17, 0.82, 9.821], [7.927, 10.194, 9.218], [13.006, 2.816, 10.421], [5.51, 3.946, 10.607], [2.537, 8.447, 3.624], [2.702, 0.926, 3.404], [6.016, 0.597, 3.556], [5.322, 5.098, 13.903], [4.805, 2.881, 1.336], [2.648, 7.199, 7.384]], "Te": [[13.659, 10.863, 8.344], [12.93, 5.266, 5.262], [0.176, 5.366, 0.69], [8.972, 1.14, 7.982], [7.554, 12.073, 7.578], [11.582, 7.283, 8.442], [4.179, 12.191, 13.36], [9.75, 11.071, 6.164], [1.013, 7.256, 9.244], [6.172, 9.806, 5.07], [12.777, 0.315, 9.848], [10.657, 9.366, 1.119]]}}, "run_times": ["melt and quench on a learned NEP in LAMMPS, and an anneal on PET-MAD-S 1.6, 6 runs (100 atoms): 958 to 1,168 s each on 4 vCPUs (AMD EPYC).", "r²SCAN+rVV10 relaxation in VASP, 6 runs (100 atoms): 623 to 1,052 s each on 16 vCPUs (AMD EPYC, Intel Xeon).", "r²SCAN response to a field in VASP, 4 runs (100 atoms): 1,238 to 2,096 s each on 16 vCPUs (AMD EPYC, Intel Xeon).", "r²SCAN+rVV10 force constants in VASP, 4 runs (100 atoms): 446 to 753 s each on 16 vCPUs (AMD EPYC, Intel Xeon).", "r²SCAN+rVV10 elastic constants in VASP, 6 runs (100 atoms): 613 to 1,453 s each on 16 vCPUs (AMD EPYC, Intel Xeon).", "HSE06 levels in VASP, 4 runs (100 atoms): 160 to 297 s each on 16 vCPUs (AMD EPYC, Intel Xeon).", "r²SCAN optical spectrum in VASP, 4 runs (100 atoms): 328 to 536 s each on 16 vCPUs (Intel Xeon)."]}